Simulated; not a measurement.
{"formula": "Sc9MgZr2", "space_group": "P4/mmm", "property": "Bader charges", "method": {"name": "r²SCAN, with Bader's analysis of the density", "program": "our DFT code", "known_error": "In our tests on over 100 crystals, our DFT code's and VASP's mean charges of an element differed by 0.01 e in the median, and by about 0.3 e at most, in perchlorates, where our DFT code's match a calculation with all the electrons."}, "notes": ["Sites are numbered by element in the order of the structure's list, and are given only where an element's atoms differ by 0.05 e or more.", "A Bader charge is not an oxidation state: in a salt it's usually smaller, and in an alloy it also counts how the atoms share the space.", "Our own script averages the atoms' charges, and gives any maximum of the density on a bond between two like atoms of a non-metal or metalloid to those atoms.", "Electrons between the atoms, as in an electride, count as an atom's unless the density has a maximum there.", "The remaining notes are on the crystal's structure and ground state.", "r²SCAN can give a metal moments that are too large, or that the real one lacks, and can choose the wrong order."], "caution": "The crystal's structure or ground state is in some doubt; see the notes after the results.", "values": {"mean_charges_e": {"Sc": 0.65, "Mg": -0.81, "Zr": -2.51}, "charges_of_unlike_sites_e": {"Sc1": -0.29, "Sc2": 0.77, "Sc3": 0.87, "Sc4": 0.71}, "mean_basin_volumes_Å3": {"Sc": 19.3, "Mg": 28.8, "Zr": 45.4}}, "structure": {"cell": {"a": 4.647, "c": 13.584}, "sites": [["Sc", "1a", 0, 0, 0], ["Sc", "2e", 0, 0.5, 0.5], ["Sc", "2g", 0, 0, 0.3321], ["Sc", "4i", 0, 0.5, 0.1708], ["Mg", "1c", 0.5, 0.5, 0], ["Zr", "2h", 0.5, 0.5, 0.3341]], "relaxed_in": "r²SCAN", "starting_structure": "a calculated one from the Alexandria database"}, "ground_state": {"method": "r²SCAN", "program": "our DFT code", "energy_above_hull_meV_per_atom": 66, "magnetic_order": "ferrimagnetic", "kind_of_order_is_decided_in_this_method": false}, "notes_on_the_results": {"notes": ["The remaining notes are on the crystal's structure and ground state.", "The magnetic order is undecided, since the lowest states are too close to rank with confidence."]}, "run_times": {"this_property": ["Our DFT code, r²SCAN single point with Bader charges, 2 runs (12 atoms, 384 k-points, spin-polarised): 45 s to 1.8 min each on 16 vCPUs (AMD EPYC)."]}}